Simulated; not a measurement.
{"formula": "S", "space_group": "P3_221", "property": "piezoelectric response", "method": {"name": "r²SCAN+rVV10, from the Berry phases and stresses of strained cells, the Born charges and the vibrations at Γ, at 0 K, with the response to a field in r²SCAN", "program": "dft", "known_error": "In our tests of r²SCAN on three crystals like wurtzite, d₃₃ was 2 to 20% from the measured one, and a soft crystal's coefficients, or those whose electrons' and atoms' parts largely cancel, can be much further off."}, "notes": ["The coefficients are the independent ones of one domain, in Voigt's notation, with x along a and y in the plane of a and b. e is for a held strain, and d for a free crystal.", "The remaining notes are on the crystal's structure and ground state.", "Another structure of this formula, a measured one (COD 9011362) in space group Fddd, made of separate S₈ molecules, lies 22 meV per atom below the crystal.", "The gap in r²SCAN+rVV10 is typically 20 to 30% too narrow, by our tests."], "caution": "Some of these results are doubtful; see the notes after them.", "structure": {"cell": {"a": 7.526, "c": 4.368}, "sites": [["S", "3a", 0.1132, 0, "2/3"], ["S", "6c", 0.234, 0.6888, 0.0953]], "relaxed_in": "r²SCAN+rVV10", "starting_structure": "a calculated one from the Materials Project"}, "values": {"largest_longitudinal_e_C_per_m2": 0.01, "largest_longitudinal_d_pC_per_N": 0.1, "largest_shear_d_pC_per_N": 1.2, "size_of_hydrostatic_d_pC_per_N": 0.0, "largest_longitudinal_g_mV_m_per_N": 3.4, "largest_thickness_coupling_k2_percent": 0.0, "largest_shear_thickness_coupling_k2_percent": 0.0, "largest_clamped_film_e31f_C_per_m2": 0.01, "largest_harvesting_figure_GPa": 0.0, "e_C_per_m2": {"e11": -0.01, "e14": 0.01}, "d_pC_per_N": {"d11": -0.1, "d14": 1.2}, "elastic_constants_GPa": {"C11": 20.1, "C12": 6.5, "C13": 6.1, "C33": 141, "C44": 7.5, "C14": -3.5}}, "ground_state": {"method": "r²SCAN+rVV10", "program": "dft", "energy_above_hull_meV_per_atom": 22, "magnetic_order": "none"}, "notes_on_the_results": {"notes": ["The longitudinal e is largest in size along a, at −0.01 C/m². Of that, +0.01 comes from the electrons with the atoms held, and −0.02 from the atoms' shifts.", "A plate's most nearly longitudinal thickness vibration has a coupling k² of under 0.1%, however the plate is cut. A shear thickness vibration's k² is under 0.1% in any cut.", "In a film that its substrate holds in the plane, the transverse coefficient e₃₁,f, which is the charge on its faces for a stretch in the plane, is up to 0.01 C/m² in size, with the film's normal along a. The harvesting figure e₃₁,f²/ε is under 0.1 GPa.", "In size, the largest longitudinal d is 0.1 pC/N, along a. The largest voltage coefficient g of a plate with electrodes on its faces, which is d over the free crystal's permittivity, both along its normal, is 3.4 mV m/N, along a. The largest shear coefficient of any cut is 1.2 pC/N in size, with the field along (x, y, z) = (0.00, 0.99, 0.10), and the shear in the plane normal to the field. The crystal isn't polar, so an equal pressure on all sides gives no polarisation.", "No total e here reaches 0.1 C/m², and two programs' values can differ by 0.02 C/m², so e and the figures that follow from it are rough."]}, "run_times": {"this_property": ["r²SCAN+rVV10 finite-difference Γ-point phonons with their ground state (9 atoms, 72 k-points): 2.2 min on 4 vCPUs (Intel Xeon Platinum 8375C).", "r²SCAN DFPT permittivity and Born charges with their ground state (9 atoms, 72 k-points, 243-point k-mesh for the density and further k-points of its own for the field's response): 28 s on 4 vCPUs (AMD EPYC 9R45).", "r²SCAN+rVV10 single point with Berry-phase polarisation, 5 runs (9 atoms, 96 k-points): 19 to 42 s each on 4 vCPUs (AMD EPYC), summing to 2.9 min.", "Together these used 23 vCPU-minutes."]}}